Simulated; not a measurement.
{"material": "amorphous H₃₉Si₂₂N₂₁C₁₈ at 2.007 g/cm³", "nominal_atomic_percent": {"C": 18.0, "H": 39.0, "N": 21.0, "Si": 22.0}, "how_its_cells_were_made": "Learned potentials (NEPs) cooled 6 melts of about 138 atoms (starting temperature 3400 to 4000 K) at 7.4 to 35 K/ps, at the stated density. Of several coolings of each, the amorphous one of lowest energy was annealed by the learned potential PET-MAD. The amorphous ones were 5 from NEP89 and 1 from the NEP fitted to PBEsol. VASP, in r²SCAN+rVV10 without spin, then relaxed each glass's atoms at 0 K. Springs hindered gas molecules from forming while it was hot. The density is an input. So fast a quench leaves far more dangling bonds than a real film has, and the composition may really crystallise or unmix.", "remarks": ["Some of these results are doubtful; see the notes after them."], "cells": 6, "density": {"method": "It's an input.", "g_per_cm3": 2.01}, "pressure": {"method": "The static pressure at that density, in r²SCAN+rVV10 by our DFT code.", "known_error": "It was within 1.5 GPa of VASP's in 19 films. It depends on the quench, and isn't a prediction of a deposited film's stress.", "gpa": -0.2}, "thermal_conductivity": {"method": "Calculated by the harmonic theory of Allen and Feldman, in r²SCAN+rVV10 without spin, by our plane-wave PAW DFT code. That relaxed each cell's atoms again at its volume, to 0.003 eV/Å, and found its force constants by perturbation theory, at 500 eV and the k-point (¼, ¼, ¼). They were interpolated to 4×4×4 wavevectors, with the long-ranged forces of the Born charges. Those forces are left out in cell 4, where the filled and empty levels at that k-point, which may be a defect's, lie within 0.5 eV, and the levels there are smeared by 0.05 eV. A mode's diffusivity sums its couplings to the others by the heat flux, and we gave that sum's delta function a Gaussian's standard deviation of 1.8 meV, which is four spacings of the lower half of the modes. The modes have Bose–Einstein statistics, and the structure is frozen at every temperature. Anharmonicity, the long free paths of sound waves, any electrons' heat and a film's interfaces are left out.", "known_error": "It failed its check, and can read far too low. For 17 films of silicon nitride, silicon and carbon at room temperature, it gave a median 0.7 of the measured value, and 0.4 to 1.0 for eight in ten. It told them apart no better than one constant does. Hydrogenated silicon came out at a third of the measured value, and a bulk diamond-like carbon at under a tenth. Three carbon films read 0.8 to 1.5 at room temperature, and 0.4 to 0.9 at 100 K.", "numerical_tests": "In tests on ten networks' cells, more k-points moved the value at 300 K by 1% or less, and the Born charges' forces by up to 3%. Twice the atoms raised silicon's by 11%. VASP's force constants, with our own sum, agreed within about 1% in one cell.", "at_300_k_w_per_m_k": 0.728, "its_standard_error_over_the_cells": 0.01, "by_cell_at_300_k_w_per_m_k": {"1": 0.782, "2": 0.756, "3": 0.692, "4": 0.72, "5": 0.724, "6": 0.696}, "thermal_diffusivity_at_300_k_mm2_per_s": 0.389, "by_temperature_w_per_m_k": {"100 K": 0.324, "150 K": 0.476, "200 K": 0.586, "250 K": 0.667, "300 K": 0.728, "400 K": 0.811, "500 K": 0.861, "600 K": 0.893}}, "minimum_thermal_conductivity": {"method": "Cahill and Pohl's formula, for comparison, with the speeds of sound from Voigt's averages of VASP's r²SCAN+rVV10 elastic constants. For those a learned potential proposed how the ions follow a strain.", "known_error": "For 17 films, the value at 300 K was a median 0.75 of the measured one, and 0.55 to 1.5 for eight in ten. It told them apart no better than one constant does.", "longitudinal_and_transverse_speeds_km_per_s": [7.45, 4.37], "at_300_k_w_per_m_k": 1.5, "at_high_temperature_w_per_m_k": 2.0}, "thermodynamics": {"method": "Our harmonic sums over the same r²SCAN+rVV10 modes of our DFT code, at constant volume.", "known_error": "They weren't checked against measurements. They leave out anharmonicity, expansion, the glass transition and the configurational entropy.", "heat_capacity_j_per_g_k": {"100 K": 0.274, "150 K": 0.46, "200 K": 0.632, "250 K": 0.79, "300 K": 0.932, "400 K": 1.16, "500 K": 1.33, "600 K": 1.46}, "vibrational_entropy_at_300_k_j_per_k_and_mole_of_atoms": 9.0, "zero_point_energy_mev_per_atom": 183.0}, "vibrations": {"method": "Our sums over the same harmonic r²SCAN+rVV10 modes and Allen–Feldman diffusivities of our DFT code, with the cells pooled. A participation ratio is 1 where all atoms share a mode's energy equally.", "known_error": "They weren't checked against measurements. In four cells of various glasses, VASP's wavenumbers agreed within about 5 cm⁻¹ (root mean square). So small a cell describes the lowest band poorly, and overstates a localised mode's participation ratio.", "columns": ["per cent of the modes", "their mean diffusivity in mm²/s", "per cent of the conductivity at 300 K", "their mean participation ratio at Γ", "per cent of the infrared intensity at Γ, by the Born charges of cells 1, 2, 3, 5 and 6"], "by_wavenumber_per_cm": {"0 to 200": [9.8, 0.672, 37.6, 0.28, 0.3], "200 to 400": [17.9, 0.447, 39.8, 0.35, 2.7], "400 to 600": [11.9, 0.302, 13.8, 0.26, 8.7], "600 to 800": [14.1, 0.144, 5.0, 0.23, 26.1], "800 to 1000": [14.2, 0.144, 3.1, 0.15, 40.9], "1000 to 1200": [7.9, 0.067, 0.5, 0.07, 11.8], "1200 to 1400": [5.6, 0.009, 0.0, 0.04, 2.8], "1400 to 1600": [5.3, 0.012, 0.0, 0.04, 0.6], "1600 to 1800": [0.2, 0.002, 0.0, 0.02, 0.2], "2000 to 2200": [0.4, 0.002, 0.0, 0.01, 1.0], "2200 to 2400": [1.0, 0.001, 0.0, 0.01, 1.1], "2800 to 3000": [1.5, 0.001, 0.0, 0.01, 1.1], "3000 to 3200": [8.6, 0.002, 0.0, 0.02, 1.3], "3200 to 3400": [0.3, 0.001, 0.0, 0.01, 0.5], "3400 to 3600": [1.0, 0.0, 0.0, 0.01, 0.6], "3600 to 3800": [0.1, 0.0, 0.0, 0.01, 0.0]}}, "dielectric_response": {"method": "Perturbation theory in r²SCAN+rVV10 by our DFT code, on a shifted 2×2×2 mesh, with the ions' part from the harmonic modes at Γ. One soft mode can dominate that part in a cell, so these are medians over cells 1, 2, 3, 5 and 6.", "known_error": "These weren't checked against measurements, and defect levels in a quenched cell's gap can inflate them. In 16 cells the electronic constant was a median 7% above that of a method in VASP, and the static one 11%.", "electronic_dielectric_constant": 3.71, "static_dielectric_constant": 5.75, "mean_born_charges_e": {"C": -0.62, "H": -0.02, "N": -2.32, "Si": 2.73}}, "notes_on_the_results": {"remarks": ["The cells together hold free molecules, which a real film might lose: 4 CH4."]}, "run_times": ["r²SCAN+rVV10 relaxation, perturbation theory with a field and Allen–Feldman sums in our DFT code, 5 runs (136 to 140 atoms): 808 to 1,040 s each on 16 vCPUs (AMD EPYC).", "r²SCAN+rVV10 relaxation, perturbation theory and Allen–Feldman sums in our DFT code (137 atoms): 764 s on 16 vCPUs (AMD EPYC)."]}